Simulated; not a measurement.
{"formula": "GdYb2VO6", "space_group": "C2/m", "property": "relaxed structure and formation energy", "method": {"name": "r²SCAN+U (U = 1 eV on V)", "program": "our DFT code", "known_error": "On oxides and halides with a U in our tests, it missed measured formation enthalpies by 0.03 eV per atom and volumes by 1% on average."}, "notes": ["The values with spin–orbit coupling rest on a further run, with no atom moved and the spins started along c. All the others leave it out. In our tests on six compounds, our DFT code and VASP differed by 0.01 eV per atom on average in the coupling's effect on the formation energy.", "The hull is built from a list of measured and predicted phases of these elements, in the same method. Most of those were relaxed by a learned potential and then loosely by DFT, which in a few left the potential's cell as it was.", "The energies of the metals with a U, and of O₂, F₂ and Cl₂, each have a shift that is fitted to measured formation enthalpies.", "The states at the Fermi level are averaged over about 0.1 eV.", "A label such as O1 counts that element's sites, in the structure's order.", "Our list of phases has no other structure of this formula, so none was compared.", "r²SCAN binds trivalent Yb too weakly, by about 0.6 eV for each Yb atom beyond its usual error, and divalent YbCl₂ by 0.4, in our tests against measurement. It also puts Yb's filled 4f levels too high, which narrows the gap of a compound of divalent Yb or closes it.", "r²SCAN+U can choose the wrong magnetic order, or give one to a crystal that really has none."], "caution": "Some of these results are doubtful; see the notes after them.", "structure": {"cell": {"a": 9.592, "b": 5.685, "c": 5.606, "beta": 123.25}, "sites": [["Gd", "2a", 0, 0, 0], ["Yb", "4i", 0.2465, 0, 0.7084], ["V", "2d", 0, 0.5, 0.5], ["O", "4i", 0.2805, 0, 0.1472], ["O", "8j", 0.0781, 0.2613, 0.3477]], "relaxed_in": "r²SCAN+U (U = 1 eV on V)", "before_relaxation": {"source": "a calculated one from the Alexandria database", "space_group": "C2/m", "cell": {"a": 9.528, "b": 5.634, "c": 5.637, "beta": 123.15}, "sites": [["Gd", "2a", 0, 0, 0], ["Yb", "4i", 0.2449, 0, 0.7125], ["V", "2d", 0, 0.5, 0.5], ["O", "4i", 0.2791, 0, 0.1582], ["O", "8j", 0.0707, 0.2647, 0.3453]]}}, "values": {"formation_energy_eV_per_atom": -3.239, "energy_above_hull_meV_per_atom": 158, "band_gap_eV": 0.0, "states_at_fermi_level_per_eV_per_atom": 1.05, "unenhanced_sommerfeld_coefficient_mJ_per_K2_per_mol_of_atoms": 2.47, "density_g_per_cm3": 8.45, "volume_Å3_per_atom": 12.78, "magnetic_order": "ferrimagnetic", "kind_of_order_is_decided_in_this_method": false, "net_moment_μB_per_formula_unit": 7.0, "formation_energy_with_spin_orbit_eV_per_atom": -3.252, "band_gap_with_spin_orbit_eV": 0.0, "states_at_fermi_level_with_spin_orbit_per_eV_per_atom": 1.07, "dimensions_of_bonding": 3, "is_polar": false, "nearest_neighbours_Å": {"V–O": 1.94, "Gd–O": 2.23, "Yb–O": 2.3}, "neighbours": {"Gd": "6 O (4 at 2.23 and 2 at 2.34 Å) [GdO₆ octahedron, angles 84 to 96°]", "Yb": "7 O (1 at 2.30, 4 at 2.31 and 2 at 3.01 Å) [3 more O at 3.31 to 3.34 Å]", "V": "6 O (2 at 1.94 and 4 at 1.96 Å) [VO₆ octahedron]", "O1": "1 V at 1.94 Å, 3 Yb (1 at 2.30 and 2 at 3.01 Å) and 1 Gd at 2.34 Å", "O2": "1 V at 1.96 Å, 1 Gd at 2.23 Å and 2 Yb at 2.31 Å"}, "shortest_distances_of_other_pairs_Å": {"Yb–V": 3.22, "Gd–Yb": 3.33, "Yb–Yb": 3.7, "Gd–V": 3.99}, "lowest_mixture_of_other_formulas": [{"formula": "Yb2O3", "space_group": "Ia-3", "share_of_atoms": 0.5, "formation_energy_eV_per_atom": -3.558, "structure_is_from": "the Materials Project"}, {"formula": "GdVO3", "space_group": "Pnma", "share_of_atoms": 0.5, "formation_energy_eV_per_atom": -3.236, "structure_is_from": "the Materials Project"}], "energy_above_that_mixture_meV_per_atom": 158}, "notes_on_the_results": {"notes": ["DFT reaches this structure both by itself and after a learned potential has taken the relaxation's first steps. No distortion of lower symmetry was looked for, except any that an order of spins or orbitals brings, so the crystal may be unstable against one.", "Through its 6 O, Gd shares edges with 6 Yb, and corners with 2 Yb and 6 V. Through its 7 O, Yb shares edges with 3 Gd, 4 Yb and 3 V, and corners with 1 Gd, 2 Yb and 1 V. Through its 6 O, V shares edges with 6 Yb, and corners with 6 Gd and 2 Yb.", "The formation energy is relative to ferromagnetic hcp Gd, fcc Yb, V's fitted energy and O₂'s fitted energy.", "The magnetic order is undecided, since the lowest states are too close to rank with confidence.", "Against the structure on which the magnetic orders were first compared, the lowest one's relaxation strains the crystal by up to 1.8% and shifts atoms by up to 0.06 Å.", "Occupations of the d shells' natural orbitals, out of 1 for each spin, with U = 1 eV on V: V, majority 0.98, 0.36, 0.30, 0.26, 0.22 and minority 0.31, 0.29, 0.16, 0.15, 0.11.", "The electrons with a U may settle in several states, and this is the lowest that a search found in this cell.", "The crystal comes out as a metal with its U, which suits insulators: a U favours moments, and an order of charges or orbitals that would open a gap can be missed."]}, "run_times": {"relaxation_and_ground_state": ["The learned potential PET-OMat, first guess at the structure, which DFT may not use (10 atoms): 7 s on 4 vCPUs (Intel Xeon).", "Our DFT code, r²SCAN+U single point, 16 runs (10 atoms, spin-polarised): from 26 s (48 k-points, light settings) to 20 min (6×6×6 k-mesh, light settings) on 4 vCPUs, summing to 63 min.", "Our DFT code, r²SCAN+U single point, 13 runs (spin-polarised): from 35 s to 10 min (both of those: 20 atoms, 108 k-points, light settings) on 16 vCPUs, summing to 45 min.", "Our DFT code, r²SCAN+U single point, 2 runs (20 atoms, 384 k-points, spin-polarised): 32 min each on 32 vCPUs (Intel Xeon).", "Our DFT code, r²SCAN+U search for the lowest filling of the orbitals, 3 runs (10 atoms, 3×3×3 k-mesh, spin-polarised, light settings): 43 s to 3.3 min each on 4 vCPUs (Intel Xeon), summing to 5.4 min.", "Our DFT code, r²SCAN+U relaxation, 6 runs (spin-polarised): from 73 s (10 atoms, 5×5×5 k-mesh, 6 steps) to 25 min (20 atoms, 160 k-points, 10 steps) on 16 vCPUs, summing to 55 min.", "Our DFT code, r²SCAN+U relaxation, 4 runs (20 atoms, spin-polarised): from 70 min (160 k-points, 10 steps) to 2.9 h (384 k-points, 10 steps) on 32 vCPUs (Intel Xeon), summing to 7.3 h.", "Our DFT code, r²SCAN+U relaxation, with its SCF unconverged, 4 runs (20 atoms, spin-polarised): from 5.6 min (160 k-points) to 23 min (384 k-points) on 16 vCPUs (Intel Xeon), summing to 48 min.", "Our DFT code, r²SCAN+U single point, with its SCF unconverged, 2 runs (20 atoms, 384 k-points, spin-polarised): 12 to 23 min each on 16 vCPUs (Intel Xeon).", "Our DFT code, r²SCAN+U single point with band energies, 2 runs (10 atoms, 768 k-points, spin-polarised): 2.5 min (bands at 418 k-points) and 2.8 min (bands at 5 k-points) on 16 vCPUs (Intel Xeon).", "Our DFT code, r²SCAN+U single point with density of states (10 atoms, 150 k-points, 1,200-point k-mesh for the density of states, spin-polarised): 73 s on 16 vCPUs (AMD EPYC).", "Our DFT code, r²SCAN+U+SOC single point with density of states, with its SCF unconverged (10 atoms, 150 k-points, 1,200-point k-mesh for the density of states): 7.3 min on 16 vCPUs (Intel Xeon).", "Our DFT code, r²SCAN+U+SOC single point with density of states (10 atoms, 150 k-points, 1,200-point k-mesh for the density of states): 5.8 min on 32 vCPUs (Intel Xeon).", "Together these used 329 vCPU-hours."]}}